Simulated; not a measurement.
{"case": "B in place of Ge or Si at the interface of Si on Si₀.₇₅Ge₀.₂₅(001)", "method": "The results below are calculated by density functional theory, and not measured. Each follows the name of its functional. The learned potential PET-MAD relaxed 247 starting structures. From its lowest and displacements of the best, r²SCAN in our DFT code (PAW, 500 eV, Gaussian smearing of 0.1 eV) relaxed 24 to 0.02 eV/Å on a shifted 3×3 k-mesh, and gave the listed sites' values on 7×7. The cell keeps the clean superlattice's size. HSE06, also in our DFT code, ran on the whole cell at r²SCAN's structures. Its value is its difference from r²SCAN on 3×3, added to r²SCAN's. Taking that on 2×2 instead moves the energies and shifts that are given by up to 0.01 eV. For 4 of HSE06's sites our DFT code warned that a state with a gap or unpaired electrons might lie lower, which wasn't pursued. Band edges are the bulk crystal's in the same functional, placed in the cell by the potential at its atoms. For the lower density, only each region's lowest site, and any undistorted rival of a distorted one, were relaxed again by r²SCAN in a wider cell, with spin where they had it and values on 4×4. The meshes leave a change of under about 0.03 eV between the densities unresolved. A site has spin only where a moment is given. Nothing has spin–orbit coupling.", "check_against_measurements": "Eight partition energies, of B, P and As between Si or Ge and SiGe and of Be and Zn at junctions on GaAs and InP, were compared with values worked out from measured concentrations, after scaling to the measured alloy where that differed. r²SCAN had the preferred side right in all eight and missed them by 0.05 eV (root mean square), and HSE06 by 0.07 eV, against 0.12 eV for guessing no preference. Arsenic was tested only against Ge, and the values on Si are means over two ordered alloys, of which that with 25% Ge gave P no preference. No measurement tested the segregation energies to the interface itself, the shifts, the offsets, any interstitial, any other dopant or host, or any other sort of junction.", "numerical_checks": "In 13 cases at such junctions, r²SCAN single points in VASP came within 0.02 eV of our DFT code's for one segregation energy each and any shift, and a finer k-mesh moved those by up to 0.02 eV. A longer search found no lower site for that energy. In eight more, with Li, Na, Cu, Br, Tl, Pb, Sc and Cd, r²SCAN in VASP came within 0.03 eV.", "limits": "This is one ordered interface at 0 K, with one dopant atom in each cell. It has no steps, dislocations, vacancies, clusters or second phases, which can dominate a real sample, and nothing tests whether so much of the dopant would dissolve.", "interface": "Calculated figures here are r²SCAN's, unless another method is named. The cell is a coherent (001) superlattice of 27 Å of Si₀.₇₅Ge₀.₂₅ and 27 Å of Si, in the diamond structure, at r²SCAN's lattice constant of Si₀.₇₅Ge₀.₂₅ (a = 5.495 Å). The Si is stretched by 0.9% in the plane. The Si₀.₇₅Ge₀.₂₅ is an ordered stand-in for the random alloy, in which every atom has one Ge and three Si neighbours. Its planes come in pairs, alternately of pure Si and half Ge, and it ends at both faces in one plane of pure Si. The atoms and the period were relaxed in r²SCAN from the ideal lattice's sites. No intermixed or stepped interface was tried, and there are no dislocations.", "definitions": "The segregation energy is that of the cell with B on the lowest site found at the interface, less that with it on the lowest found in one side's interior, both in place of Ge or Si. It is negative where the dopant prefers the interface, which reaches from about 3.7 Å under the boundary to 2.7 Å over it. The boundary is the height at which Si₀.₇₅Ge₀.₂₅, below, meets Si. The energies in sites count from that lowest site at the interface. Every cell is neutral and has one dopant, so in an interior too the dopants form a sheet. Its carriers can pass to the other side, 1 to 2 nm away, so that reference isn't a bulk crystal's at a set Fermi level. The shift is the rise that the dopant gives to the bands of Si against those of Si₀.₇₅Ge₀.₂₅, from the electrostatic potential at each side's deep atoms, followed along its slope to the boundary. Only one of the cell's two interfaces is doped. An offset is the edge of Si less that of Si₀.₇₅Ge₀.₂₅. B was also tried as an interstitial, with DFT only where the potential put that near the lowest. Sites that replace different atoms are compared at the chemical potentials that the crystals Si₃Ge and Si set.", "warnings": ["The alloy is one ordered arrangement. In r²SCAN two such alloys on Si departed from a steady trend with Ge by about 0.1 eV in the conduction offset and 0.06 eV in donors' energies, so smaller values needn't have a random alloy's sign."], "dopant_density_in_1e14_per_cm2": 1.66, "segregation_energy_eV": {"from the interior of Si₀.₇₅Ge₀.₂₅": {"r2SCAN": -0.01, "HSE06": -0.01}, "from the interior of Si": {"r2SCAN": -0.09, "HSE06": -0.11}}, "band_offset_shift_eV": {"r2SCAN": null, "HSE06": null}, "lowest_site_at_the_interface": {"relaxed_in": "r2SCAN", "place": "the third atomic layer of Si₀.₇₅Ge₀.₂₅", "sort": "in place of Si", "height_over_the_boundary_A": -3.5, "neighbours": "3 Si at 2.09 Å and 1 Ge at 2.15 Å", "replaces_atom": 71}, "partition_energy_eV": {"inside Si less inside Si₀.₇₅Ge₀.₂₅": {"r2SCAN": 0.09, "HSE06": 0.1}}, "band_offsets_eV": {"r2SCAN": {"clean": {"valence": -0.06, "conduction": -0.06}}, "HSE06": {"clean": {"valence": -0.09, "conduction": -0.06}}}, "at_a_lower_density_in_r2SCAN": {"dopant_density_in_1e14_per_cm2": 0.83, "segregation_energy_eV": {"from the interior of Si₀.₇₅Ge₀.₂₅": 0.01, "from the interior of Si": -0.07}, "band_offset_shift_eV": null, "neighbours_at_the_interface": "3 Si at 2.08 to 2.09 Å and 1 Ge at 2.15 Å"}, "sites": [{"relaxed_in": "r2SCAN", "place": "the interior of Si₀.₇₅Ge₀.₂₅", "sort": "in place of Si", "height_over_the_boundary_A": -15.8, "neighbours": "3 Si at 2.10 Å and 1 Ge at 2.16 Å", "replaces_atom": 33, "counts_as_the_interface": false, "energy_eV": {"r2SCAN": 0.01, "HSE06": 0.01}}, {"relaxed_in": "r2SCAN", "place": "the interior of Si₀.₇₅Ge₀.₂₅", "sort": "in place of Ge", "height_over_the_boundary_A": -14.5, "neighbours": "3 Si at 2.09 to 2.10 Å and 1 Ge at 2.16 Å", "replaces_atom": 37, "counts_as_the_interface": false, "energy_eV": {"r2SCAN": 0.01}}, {"relaxed_in": "r2SCAN", "place": "the sixth atomic layer of Si₀.₇₅Ge₀.₂₅", "sort": "in place of Ge", "height_over_the_boundary_A": -7.5, "neighbours": "3 Si at 2.09 to 2.10 Å and 1 Ge at 2.16 Å", "replaces_atom": 57, "counts_as_the_interface": false, "energy_eV": {"r2SCAN": 0.02}}, {"relaxed_in": "r2SCAN", "place": "the third atomic layer of Si₀.₇₅Ge₀.₂₅", "sort": "in place of Si", "height_over_the_boundary_A": -3.5, "neighbours": "3 Si at 2.09 Å and 1 Ge at 2.15 Å", "replaces_atom": 71, "counts_as_the_interface": true, "energy_eV": {"r2SCAN": 0.0, "HSE06": 0.0}, "band_offset_shift_eV": {"r2SCAN": null, "HSE06": null}}, {"relaxed_in": "r2SCAN", "place": "the second atomic layer of Si₀.₇₅Ge₀.₂₅", "sort": "in place of Si", "height_over_the_boundary_A": -2.0, "neighbours": "3 Si at 2.09 Å and 1 Ge at 2.15 Å", "replaces_atom": 75, "counts_as_the_interface": true, "energy_eV": {"r2SCAN": 0.01, "HSE06": 0.01}, "band_offset_shift_eV": {"r2SCAN": null, "HSE06": null}}, {"relaxed_in": "r2SCAN", "place": "the first atomic layer of Si₀.₇₅Ge₀.₂₅", "sort": "in place of Si", "height_over_the_boundary_A": -0.7, "neighbours": "3 Si at 2.09 to 2.10 Å and 1 Ge at 2.16 Å", "replaces_atom": 77, "counts_as_the_interface": true, "energy_eV": {"r2SCAN": 0.06}, "band_offset_shift_eV": {"r2SCAN": null}}, {"relaxed_in": "r2SCAN", "place": "the first atomic layer of Si", "sort": "in place of Si", "height_over_the_boundary_A": 0.7, "neighbours": "4 Si at 2.10 to 2.11 Å", "replaces_atom": 81, "counts_as_the_interface": true, "energy_eV": {"r2SCAN": 0.04}, "band_offset_shift_eV": {"r2SCAN": null}}, {"relaxed_in": "r2SCAN", "place": "the second atomic layer of Si", "sort": "in place of Si", "height_over_the_boundary_A": 2.0, "neighbours": "4 Si at 2.10 to 2.11 Å", "replaces_atom": 85, "counts_as_the_interface": true, "energy_eV": {"r2SCAN": 0.04}, "band_offset_shift_eV": {"r2SCAN": null}}, {"relaxed_in": "r2SCAN", "place": "the interior of Si", "sort": "in place of Si", "height_over_the_boundary_A": 12.8, "neighbours": "4 Si at 2.10 to 2.11 Å", "replaces_atom": 117, "counts_as_the_interface": false, "energy_eV": {"r2SCAN": 0.09, "HSE06": 0.11}}], "change_in_an_electrons_potential_energy": {"about": "In r²SCAN, with the dopant on that lowest site: the median over the other atoms in slices of 4 Å, against the deep atoms of Si₀.₇₅Ge₀.₂₅.", "height_over_the_boundary_A": [-25, -22, -19, -14, -10, -6, -2, 2, 6, 10, 14, 18, 22, 26], "eV": [-0.05, -0.05, -0.05, -0.02, 0.04, 0.26, 0.3, 0.17, 0.06, 0.02, 0.0, -0.02, -0.04, -0.04]}, "why_null": ["For r²SCAN's shift, HSE06's shift, the lower density's shift and a shift in sites: the doped cell has a partly filled band or bent bands, so that the shift depends on where it's read."], "structures": {"about": "Cartesian positions in Å, both relaxed in r²SCAN. The doped one has the lowest site at the interface, and began from PET-MAD's relaxed structure. Atoms count from 1.", "cell": [[7.7711, 0.0, 0.0], [0.0, 7.7711, 0.0], [0.0, 0.0, 54.504]], "boundary_z": 27.49, "clean": ["Si 3.889 1.916 0.688", "Si 0.004 5.802 0.689", "Si 3.889 5.855 0.688", "Si 0.003 1.969 0.688", "Ge -0.028 0.000 2.053", "Ge 3.858 3.886 2.053", "Si 3.914 0.000 2.068", "Si 0.029 3.886 2.067", "Ge 1.962 0.000 3.456", "Ge 5.848 3.885 3.457", "Si 5.813 0.000 3.469", "Si 1.928 3.885 3.469", "Si 1.944 1.959 4.836", "Si 5.830 5.844 4.836", "Si 1.944 5.811 4.836", "Si 5.830 1.926 4.836", "Si 3.887 1.922 6.182", "Si 0.001 5.807 6.182", "Si 3.887 5.848 6.182", "Si 0.001 1.963 6.182", "Ge -0.022 -0.001 7.554", "Ge 3.863 3.885 7.553", "Si 3.906 0.000 7.556", "Si 0.021 3.885 7.557", "Ge 1.964 0.000 8.957", "Ge 5.849 3.885 8.956", "Si 5.809 -0.001 8.958", "Si 1.924 3.885 8.958", "Si 1.942 1.961 10.330", "Si 5.828 5.847 10.330", "Si 1.942 5.809 10.330", "Si 5.828 1.923 10.330", "Si 3.885 1.923 11.676", "Si -0.001 5.808 11.676", "Si 3.885 5.848 11.676", "Si -0.001 1.962 11.676", "Ge -0.023 -0.001 13.049", "Ge 3.862 3.885 13.049", "Si 3.903 0.000 13.050", "Si 0.018 3.885 13.050", "Ge 1.962 0.001 14.452", "Ge 5.848 3.886 14.452", "Si 5.807 0.000 14.451", "Si 1.921 3.886 14.451", "Si 1.941 1.963 15.825", "Si 5.825 5.848 15.825", "Si 1.940 5.809 15.825", "Si 5.826 1.924 15.824", "Si 3.883 1.924 17.171", "Si -0.003 5.810 17.170", "Si 3.883 5.848 17.171", "Si -0.003 1.963 17.170", "Ge -0.023 0.000 18.544", "Ge 3.862 3.886 18.544", "Si 3.902 0.001 18.543", "Si 0.016 3.886 18.543", "Ge 1.963 0.001 19.948", "Ge 5.847 3.886 19.947", "Si 5.805 0.001 19.944", "Si 1.919 3.886 19.944", "Si 1.940 1.965 21.319", "Si 5.826 5.849 21.319", "Si 1.940 5.808 21.319", "Si 5.825 1.923 21.319", "Si 3.882 1.927 22.665", "Si -0.003 5.813 22.665", "Si 3.882 5.846 22.665", "Si -0.003 1.960 22.665", "Ge -0.020 0.001 24.044", "Ge 3.865 3.887 24.044", "Si 3.900 0.001 24.032", "Si 0.014 3.886 24.032", "Ge 1.969 0.000 25.447", "Ge 5.855 3.885 25.448", "Si 5.799 0.000 25.433", "Si 1.913 3.886 25.433", "Si 1.939 1.969 26.813", "Si 5.825 5.856 26.812", "Si 1.939 5.802 26.813", "Si 5.825 1.916 26.813", "Si 3.882 1.950 28.161", "Si -0.003 5.835 28.162", "Si 3.882 5.821 28.161", "Si -0.003 1.936 28.161", "Si 0.005 0.000 29.520", "Si 3.891 3.885 29.520", "Si 3.876 0.000 29.507", "Si -0.009 3.886 29.508", "Si 1.943 0.000 30.871", "Si 5.829 3.885 30.871", "Si 5.824 0.000 30.859", "Si 1.938 3.885 30.859", "Si 1.941 1.946 32.217", "Si 5.827 5.831 32.217", "Si 1.941 5.825 32.217", "Si 5.827 1.940 32.217", "Si 3.884 1.944 33.569", "Si -0.001 5.829 33.568", "Si 3.884 5.827 33.568", "Si -0.002 1.942 33.569", "Si 0.000 0.000 34.921", "Si 3.885 3.886 34.921", "Si 3.883 0.000 34.919", "Si -0.002 3.886 34.919", "Si 1.942 0.000 36.273", "Si 5.828 3.885 36.273", "Si 5.827 0.000 36.271", "Si 1.941 3.885 36.271", "Si 1.942 1.943 37.624", "Si 5.827 5.829 37.623", "Si 1.942 5.828 37.623", "Si 5.827 1.942 37.623", "Si 3.885 1.943 38.975", "Si -0.001 5.828 38.975", "Si 3.885 5.828 38.975", "Si -0.001 1.943 38.975", "Si 0.000 0.000 40.326", "Si 3.885 3.885 40.327", "Si 3.885 0.000 40.327", "Si -0.001 3.886 40.327", "Si 1.942 0.000 41.678", "Si 5.828 3.886 41.678", "Si 5.828 0.000 41.678", "Si 1.943 3.886 41.678", "Si 1.943 1.943 43.030", "Si 5.828 5.828 43.030", "Si 1.943 5.829 43.030", "Si 5.828 1.943 43.030", "Si 3.886 1.943 44.381", "Si 0.000 5.828 44.381", "Si 3.886 5.829 44.381", "Si 0.000 1.943 44.382", "Si 0.000 0.000 45.732", "Si 3.886 3.886 45.732", "Si 3.886 0.000 45.734", "Si 0.001 3.886 45.734", "Si 1.942 0.001 47.084", "Si 5.828 3.886 47.084", "Si 5.830 0.001 47.085", "Si 1.945 3.886 47.086", "Si 1.944 1.942 48.437", "Si 5.829 5.828 48.436", "Si 1.944 5.830 48.436", "Si 5.829 1.944 48.436", "Si 3.887 1.941 49.788", "Si 0.001 5.826 49.788", "Si 3.887 5.831 49.788", "Si 0.001 1.946 49.788", "Si -0.001 0.001 51.133", "Si 3.885 3.886 51.133", "Si 3.890 0.000 51.146", "Si 0.004 3.886 51.146", "Si 1.938 0.000 52.485", "Si 5.823 3.886 52.485", "Si 5.837 0.000 52.498", "Si 1.952 3.886 52.497", "Si 1.946 1.936 53.843", "Si 5.832 5.821 53.844", "Si 1.946 5.836 53.843", "Si 5.831 1.950 53.844"], "doped": ["Si 3.868 1.923 0.745", "Si -0.018 5.809 0.744", "Si 3.868 5.862 0.745", "Si -0.018 1.976 0.744", "Ge -0.048 0.007 2.115", "Ge 3.838 3.893 2.115", "Si 3.894 0.007 2.130", "Si 0.008 3.892 2.129", "Ge 1.942 0.007 3.524", "Ge 5.828 3.892 3.523", "Si 5.793 0.007 3.536", "Si 1.908 3.892 3.536", "Si 1.925 1.966 4.908", "Si 5.811 5.851 4.908", "Si 1.925 5.818 4.908", "Si 5.811 1.933 4.908", "Si 3.868 1.929 6.259", "Si -0.018 5.814 6.260", "Si 3.868 5.855 6.259", "Si -0.018 1.971 6.260", "Ge -0.040 0.007 7.636", "Ge 3.845 3.892 7.636", "Si 3.888 0.007 7.638", "Si 0.003 3.892 7.641", "Ge 1.946 0.007 9.044", "Ge 5.830 3.892 9.046", "Si 5.791 0.007 9.045", "Si 1.907 3.892 9.047", "Si 1.926 1.967 10.424", "Si 5.809 5.855 10.424", "Si 1.926 5.817 10.424", "Si 5.809 1.929 10.424", "Si 3.868 1.927 11.778", "Si -0.017 5.817 11.773", "Si 3.868 5.857 11.778", "Si -0.017 1.968 11.773", "Ge -0.039 0.007 13.152", "Ge 3.847 3.892 13.151", "Si 3.887 0.006 13.164", "Si 0.002 3.892 13.148", "Ge 1.941 0.006 14.569", "Ge 5.834 3.892 14.557", "Si 5.797 0.007 14.567", "Si 1.904 3.892 14.555", "Si 1.920 1.975 15.940", "Si 5.816 5.849 15.941", "Si 1.919 5.809 15.941", "Si 5.816 1.936 15.941", "Si 3.868 1.934 17.281", "Si -0.017 5.800 17.305", "Si 3.868 5.851 17.281", "Si -0.017 1.984 17.305", "Ge -0.040 0.007 18.655", "Ge 3.845 3.893 18.661", "Si 3.885 0.007 18.649", "Si 0.001 3.892 18.720", "Ge 1.948 0.008 20.055", "Ge 5.799 3.893 20.107", "Si 5.788 0.007 20.051", "Si 1.937 3.893 20.106", "Si 1.969 1.946 21.458", "Si 5.764 5.881 21.454", "Si 1.969 5.841 21.459", "Si 5.764 1.905 21.455", "Si 3.868 1.736 22.886", "Si -0.020 5.834 22.730", "Si 3.868 6.049 22.887", "Si -0.020 1.950 22.730", "Ge -0.048 0.007 24.126", "Ge 3.841 3.892 24.045", "B 3.890 0.007 24.067", "Si -0.009 3.893 24.075", "Ge 2.135 0.006 25.311", "Ge 5.814 3.892 25.468", "Si 5.582 0.007 25.295", "Si 1.907 3.891 25.453", "Si 1.933 1.932 26.761", "Si 5.771 5.909 26.757", "Si 1.934 5.852 26.760", "Si 5.771 1.876 26.757", "Si 3.854 1.953 28.137", "Si -0.033 5.872 28.085", "Si 3.854 5.830 28.137", "Si -0.034 1.911 28.087", "Si -0.025 0.006 29.484", "Si 3.861 3.892 29.489", "Si 3.848 0.006 29.485", "Si -0.038 3.892 29.418", "Si 1.911 0.006 30.842", "Si 5.814 3.892 30.820", "Si 5.798 0.005 30.832", "Si 1.896 3.891 30.809", "Si 1.907 1.956 32.183", "Si 5.804 5.831 32.184", "Si 1.907 5.826 32.183", "Si 5.804 1.952 32.183", "Si 3.856 1.955 33.534", "Si -0.030 5.833 33.545", "Si 3.856 5.828 33.535", "Si -0.030 1.949 33.546", "Si -0.028 0.006 34.900", "Si 3.858 3.891 34.899", "Si 3.856 0.006 34.888", "Si -0.029 3.891 34.902", "Si 1.917 0.006 36.253", "Si 5.799 3.891 36.257", "Si 5.797 0.006 36.251", "Si 1.915 3.891 36.256", "Si 1.917 1.948 37.611", "Si 5.800 5.836 37.611", "Si 1.917 5.835 37.611", "Si 5.800 1.947 37.611", "Si 3.859 1.948 38.969", "Si -0.027 5.836 38.967", "Si 3.859 5.835 38.969", "Si -0.027 1.948 38.967", "Si -0.026 0.006 40.325", "Si 3.860 3.892 40.325", "Si 3.860 0.006 40.326", "Si -0.026 3.892 40.323", "Si 1.917 0.006 41.682", "Si 5.803 3.892 41.681", "Si 5.803 0.006 41.682", "Si 1.917 3.892 41.681", "Si 1.918 1.949 43.039", "Si 5.804 5.834 43.039", "Si 1.918 5.835 43.039", "Si 5.804 1.950 43.039", "Si 3.862 1.949 44.395", "Si -0.024 5.834 44.396", "Si 3.862 5.835 44.395", "Si -0.024 1.950 44.396", "Si -0.023 0.007 45.752", "Si 3.862 3.892 45.752", "Si 3.863 0.007 45.753", "Si -0.022 3.892 45.754", "Si 1.919 0.007 47.108", "Si 5.805 3.892 47.109", "Si 5.807 0.007 47.110", "Si 1.921 3.892 47.110", "Si 1.921 1.949 48.466", "Si 5.807 5.834 48.466", "Si 1.921 5.836 48.466", "Si 5.807 1.951 48.466", "Si 3.865 1.947 49.823", "Si -0.021 5.833 49.823", "Si 3.865 5.838 49.823", "Si -0.021 1.952 49.823", "Si -0.023 0.007 51.174", "Si 3.863 3.893 51.174", "Si 3.868 0.007 51.186", "Si -0.017 3.893 51.186", "Si 1.916 0.007 52.531", "Si 5.802 3.893 52.531", "Si 5.816 0.007 52.543", "Si 1.930 3.893 52.543", "Si 1.925 1.943 53.894", "Si 5.810 5.828 53.894", "Si 1.925 5.842 53.894", "Si 5.810 1.957 53.894"]}, "run_times": ["r²SCAN relaxation in our DFT code, 29 runs (160 to 320 atoms): 93 to 265 s each on 16 vCPUs (AMD EPYC, Intel Xeon).", "search of the dopant's sites with the learned potential PET-MAD (160 atoms): 468 s on 16 vCPUs (AMD EPYC).", "r²SCAN single point in our DFT code, 31 runs (2 to 160 atoms): 8 to 538 s each on 16 vCPUs (AMD EPYC, Intel Xeon).", "HSE06 single point in our DFT code, 5 runs (160 atoms): 92 to 148 s each on 32 vCPUs (AMD EPYC).", "HSE06 single point in our DFT code, 5 runs (160 atoms): 105 to 135 s each on 16 vCPUs (AMD EPYC).", "r²SCAN single point in our DFT code, 4 runs (320 atoms): 146 to 440 s each on 32 vCPUs (AMD EPYC).", "r²SCAN band edges of a bulk crystal in our DFT code, 4 runs (2 to 8 atoms): 5 to 10 s each on 16 vCPUs (AMD EPYC).", "HSE06 band edges of a bulk crystal in our DFT code, 2 runs (2 to 8 atoms): 11 to 12 s each on 16 vCPUs (AMD EPYC)."]}